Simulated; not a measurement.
{"formula": "La4Ru2Ag3", "space_group": "C2/c", "property": "electric field gradients and quadrupole couplings", "method": {"name": "r²SCAN", "program": "dft", "known_error": "In our tests on 74 crystals, 83 quadrupole couplings of various elements lay typically 10% from the measured ones, and within 25% four times in five, though small ones can be far off."}, "notes": ["The gradients are for atoms at rest. Vzz is the tensor's principal value of largest size. A coupling is the size of eQVzz/h, for the isotope's tabulated quadrupole moment Q (Stone, IAEA, INDC(NDS)-0833, 2021). A site's number counts its element's sites in the structure's order."], "caution": "Some of these results are doubtful; see the notes after them.", "structure": {"cell": {"a": 15.062, "b": 8.817, "c": 7.198, "beta": 97.29}, "sites": [["La", "8f", 0.1011, 0.1734, 0.1285], ["La", "8f", 0.1914, 0.4429, 0.5075], ["Ru", "8f", 0.252, 0.2133, 0.8165], ["Ag", "4e", 0, 0.5287, 0.25], ["Ag", "8f", 0.0779, 0.1805, 0.6631]], "relaxed_in": "r²SCAN", "starting_structure": "a calculated one from the Alexandria database"}, "values": {"sites": {"La1": {"Vzz_1e21_V_per_m2": 18.5, "asymmetry": 0.17, "Vzz_axis": "towards a neighbouring Ru", "isotope": "139La", "quadrupole_coupling_size_MHz": 92.3, "highest_NQR_line_MHz": 19.7}, "La2": {"Vzz_1e21_V_per_m2": -7.64, "asymmetry": 0.56, "Vzz_axis": "at 60° to its shortest bond (to Ru)", "isotope": "139La", "quadrupole_coupling_size_MHz": 38.1, "highest_NQR_line_MHz": 7.89}, "Ru": {"Vzz_1e21_V_per_m2": -10.6, "asymmetry": 0.52, "isotope": "101Ru", "quadrupole_coupling_size_MHz": 118, "highest_NQR_line_MHz": 33.7}, "Ag1": {"Vzz_1e21_V_per_m2": 9.86, "asymmetry": 0.67}, "Ag2": {"Vzz_1e21_V_per_m2": -9.79, "asymmetry": 0.62}}}, "ground_state": {"method": "r²SCAN", "program": "dft", "energy_above_hull_meV_per_atom": 85, "magnetic_order": "none"}, "notes_on_the_results": {"notes": ["At Ru, Ag1 and Ag2, a coarser mesh of k-points may change the gradient by up to a quarter, or by 0.04 × 10²¹ V/m² where it is small.", "The remaining notes are on the crystal's structure and ground state.", "Started from a learned potential's guess instead, DFT relaxes the crystal into another form, with space group C2/c and 25.18 Å³ per atom, which is 35 meV per atom lower, and which the energy above the hull doesn't count."]}, "run_times": {"this_property": ["r²SCAN single point with electric field gradients, 2 runs (18 atoms): 43 s (216 k-points) and 3.3 min (420 k-points) on 16 vCPUs (Intel Xeon)."]}}